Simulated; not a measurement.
{"formula": "WO(P2O7)", "space_group": "C2/m", "property": "point defect", "of": {"defect": "O vacancy", "site": ["O", "8j", 0.112, 0.2648, 0.1089]}, "method": {"name": "r²SCAN+rVV10 supercell at one k-point, searched from several starting structures in PBEsol, corrected for its size, and set against HSE06's band edges", "program": "VASP 6.6.1, with our DFT code for the band edges and the permittivity, and pydefect 0.10.1 for the correction", "known_error": "Seven anion vacancies' levels were 0.6 eV from measured ones on average; formation energies were 0.5 eV off for Schottky and Frenkel pairs, nearly all in halides, and a like calculation of neutral oxygen vacancies was 0.8 eV off."}, "notes": ["Only the nearest neighbours are listed, so longer bonds may be left out. In such a compound of W, HSE06's gap may be too wide as well as too narrow, and the levels' depths err with it. The edges' error also passes into the formation energies of charged states, and of those with a shallow or localised carrier.", "The remaining notes are on the crystal's structure and ground state.", "The gap in r²SCAN+rVV10 is typically 20 to 30% too narrow, by our tests."], "caution": "Some of these results are doubtful; see the notes after them.", "values": {"host_band_gap_eV": 3.59, "stable_charges": [2, 1, 0], "further_charges_may_be_stable": true, "transition_levels": [{"charges": "+2/+1", "above_valence_band_eV": 2.25, "below_conduction_band_eV": 1.35, "kind": "electron localised at the defect"}, {"charges": "+1/0", "above_valence_band_eV": null, "below_conduction_band_eV": null}], "formation_energy_with_fermi_level_at_valence_band_top_eV": {"+2": -4.24, "+1": -2.0, "0": null}, "formation_energy_with_fermi_level_in_mid_gap_eV": -0.65, "growth_for_these_energies": {"favours_the_defect": "most", "chemical_potentials_from_elements_at_0_K_eV": {"O": -2.86}, "in_equilibrium_with": ["solid P₂O₅ from the Materials Project", "solid WPO₅ from the Materials Project"]}, "opposite_growth": {"chemical_potentials_from_elements_at_0_K_eV": {"O": -1.1}, "in_equilibrium_with": ["O₂ gas at 1000 K and 1 bar"], "adds_to_formation_energy_eV": 1.76}, "unpaired_electrons": {"+2": 0, "+1": 1}, "capture_of_a_carrier": {"charge_before": 1, "captures": "hole", "zero_phonon_line_eV": 2.25, "relaxation_energy_eV": 0.95, "mean_phonon_energy_meV": 109, "huang_rhys_factor": null, "classical_barrier_to_nonradiative_capture_eV": 0.45, "emission_peak_if_radiative_eV": 1.3, "emission_width_at_300_K_eV": 0.77}}, "structure": {"cell": {"a": 15.392, "b": 5.148, "c": 6.901, "beta": 102.55}, "sites": [["W", "4i", 0.0996, 0, 0.2943], ["P", "4i", 0.3365, 0, 0.9531], ["P", "4i", 0.3406, 0, 0.3866], ["O", "4i", 0.0126, 0, 0.7554], ["O", "4i", 0.2424, 0, 0.3611], ["O", "4i", 0.24, 0, 0.8814], ["O", "4i", 0.3733, 0, 0.1872], ["O", "8j", 0.112, 0.2648, 0.1089], ["O", "8j", 0.1142, 0.2621, 0.5012]], "relaxed_in": "r²SCAN+rVV10", "starting_structure": "a calculated one from the Materials Project"}, "ground_state": {"method": "r²SCAN+rVV10", "program": "our DFT code", "energy_above_hull_meV_per_atom": 0, "magnetic_order": "none"}, "notes_on_the_results": {"notes": ["Charges from +2 to −2 were calculated, in a supercell of 88 atoms whose images lie 9.5 Å apart. There, at one mean-value k-point, away from Γ, VASP relaxed 15 defect structures with PBEsol, and then, with r²SCAN+rVV10, the best at each charge that the defect held. A relaxation stops, often at its first step in the second functional, once it is predicted to gain under 4 meV more in the first or 8 meV in the second, and that gain is counted. One that runs out of steps may have up to 50 meV left. The size correction (after Kumagai and Oba) uses a static permittivity of 4.6 to 14.0 by axis. Of three sites it is on the one that is lowest at a charge of +2, by 1.12 and 3.80 eV in PBEsol. Its other charges were started only there, and on another site its levels may differ. Of the six sites that O has, only three were calculated.", "Aligned by the mean electrostatic potential, HSE06's valence-band top lies 0.76 eV below r²SCAN+rVV10's, and its conduction-band bottom 0.41 eV above r²SCAN+rVV10's, whose gap is 2.42 eV with the supercell's settings. These values leave out spin–orbit coupling, which hardly changes the ground state's gap. Unless it is said below, a deep level stays put while those edges move, so its depth changes by that edge's shift.", "At the level (+2/+1) the electron is localised on a single W (one with 5 O neighbours). Its energy is taken from the orbital that it fills, in the distorted cell with that orbital empty, since r²SCAN would spread it out, and moves with the conduction-band bottom from r²SCAN to HSE06. The level (+1/0) isn't given: a further electron may well be held like the one before it, but this method can't show how deeply. It isn't known whether the defect can turn negative.", "At a charge of +2, one O atom nearby moves 1.2 Å, to lie between two empty sites, and then has 1 W at 1.68 Å, while one other O atom moves 0.7 Å. At a charge of +1 the defect has the localised electron. 74% of its orbital is on one W, with 7% on one O nearby. The W's 5 bonds to O, of 1.68 to 1.93 Å, lengthen by between 0.00 and 0.08 Å.", "At a charge of 0 it or the atoms near it can rearrange, but the best such structure that was found misses being stable by 0.64 eV where it comes nearest: its nearest P (at first 1.56 Å away) moves about 0.3 Å inwards.", "At a charge of +1 the defect can capture a hole from the valence-band top, which frees 2.25 eV. The atoms then move, by 2.6 amu^½ Å in mass-weighted distance, and give 0.95 eV to phonons, so the emission peaks at 1.30 eV. Of that relaxation, 0.36 eV is the correction for the cell's size, mostly for the ions' polarisation beyond it. The motion and its forces are only those within the cell. By the forces that set off that motion, the phonons' mean energy is 109 meV, and so the Huang–Rhys factor is 8.7. That makes the band 0.76 eV wide at half its height in the cold, and 0.77 eV at 300 K. The two states' parabolas cross 0.45 eV up, which is the classical barrier to capture without light. Any error in HSE06's gap passes into these energies. Stiff modes rule the phonons' mean energy, and far softer ones the atoms' motion, so that Huang–Rhys factor can't be trusted. The hole is taken from its band's edge, though by this method it first traps itself in this crystal, by 1.05 eV, which would lower the zero-phonon line by as much. In our tests in GaN, this method's emission peaks were 0.15 to 0.9 eV too low.", "These further numbers aren't settled. By r²SCAN+rVV10's own states, at +2, +1, 0 and −1, without the trapped one, the metastable (+1/0) lies 1.80 eV above the valence-band top, (+2/0) lies 0.45 eV below the conduction-band bottom and (0/−1) lies 0.40 eV below the conduction-band bottom.", "By this method an electron also traps itself in the perfect crystal, by 0.41 eV, so no more than the rest of its depth binds it to the defect.", "These numbers aren't settled, and are only for information. With the Fermi level at the valence-band top, the formation energy came out at 1.40 eV or less at a charge of 0. A bound isn't a run's energy, but that of the next charge with a weakly bound carrier added.", "With the Fermi level at the valence-band top, the formation energy is 5.23 eV at a charge of −1. By these runs that charge is never stable, and in a larger cell the defect may not keep it.", "O₂ is taken as no richer than at 1000 K and 1 bar, and all else is at 0 K. With the Fermi level less than 2.12 eV above the valence-band top its energy is below zero, so it would form until it had pushed the Fermi level back."]}, "run_times": {"this_property": ["Our DFT code, r²SCAN single point (22 atoms, 48 k-points): 15 s on 4 vCPUs (AMD EPYC).", "Our DFT code, r²SCAN single point (22 atoms, 144 k-points): 9 s on 16 vCPUs (AMD EPYC).", "Our DFT code, r²SCAN single point with band energies, 2 runs (22 atoms, 48 k-points): 7 s (bands at 38 k-points) and 10 s (bands at 78 k-points) on 16 vCPUs (AMD EPYC).", "Our DFT code, HSE06 single point with band energies (22 atoms, 48 k-points, bands at 2 k-points): 2.2 min on 16 vCPUs (AMD EPYC).", "Our DFT code, r²SCAN single point with band energies (22 atoms, 100 k-points, bands at 4 k-points): 8 s on 16 vCPUs (AMD EPYC).", "Our DFT code, r²SCAN DFPT Γ-point phonons, permittivity and Born charges with their ground state (22 atoms, 72 k-points, further k-points of its own for the field's response): 71 s on 16 vCPUs (AMD EPYC).", "pydefect, finite-size charge corrections, 17 runs: 2 to 8 s each on 4 vCPUs (AMD EPYC), summing to 47 s.", "Its runs, timed or not, include those on the perfect crystal, and any on an element, but not those behind its hull of competing phases."]}}